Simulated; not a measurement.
{"series": "Knocking Cl, kicked with any ligands of its own, off Si(100)-(2×1), with one H on each dimer atom, along the normal, after a modification (H replaced by Cl)", "what_changes": "the coverage, and with it the site", "about": "These values are gathered from the members' own records, and the series may have further members that aren't given here. A pair of members is compared in the methods that have both. The methods disagree on it if two put it in opposite orders, each by more than any stated margin, and it's otherwise too close to tell if one is within that margin. Signs are counted likewise. A percentage is null where the mean size is within the margin. Agreement between methods doesn't show that they're right.", "quantities": [{"quantity": "the least kick that takes it off, in eV", "methods_and_checks": ["Molecular dynamics in r²SCAN in VASP, on few k-points, with each threshold found to within 3%. Where surfaces are compared, each has one site, chosen for its few bonds to the host, and beside a foreign atom if any is. It needn't be the easiest site. A group's atoms all get the same velocity, and the threshold for a recoil of just one of them could be quite different. A sample was searched again in other functionals. Three thresholds in r²SCAN were checked against electron-beam damage. A threshold's largest part is the energy to free an atom, which was checked by 24 elements' cohesive energies, without zero-point or spin–orbit terms. In r²SCAN those are a mean of 0.36 eV (6%) off, and the differences between elements 0.51 eV (25%), of which 94% have the right sign. The three thresholds meet the marks that were set beforehand, but those differences miss theirs, of 20%, so a comparison between elemental solids is rough."], "members": [{"member": "1 in the cell, or 0.8 per nm²: Cl from atom 78, with 1 bond to Si", "r²SCAN": 4.93}, {"member": "2 in the cell, or 1.7 per nm²: Cl from atom 74, with 1 bond to Si", "r²SCAN": 4.94}, {"member": "4 in the cell, or 3.4 per nm²: Cl from atom 73, with 1 bond to Si", "r²SCAN": 4.97}, {"member": "6 in the cell, or 5.1 per nm²: Cl from atom 72, with 1 bond to Si", "r²SCAN": 5.01}, {"member": "8 in the cell, or 6.8 per nm²: Cl from atom 72, with 1 bond to Si", "r²SCAN": 5.02}]}, {"quantity": "the frozen removal energy, in eV", "methods_and_checks": ["In VASP, on few k-points. The energy to take the kicked atoms far away with every atom frozen, theirs and the slab's, as single points on the r²SCAN structure. The slab and the free atoms are each neutral, and each the lowest that a few starting spins led to. The other methods start from r²SCAN's electronic states, and only rVV10 has long-range dispersion. Nothing relaxes, so it's more than a desorption energy. It can't be measured."], "members": [{"member": "1 in the cell, or 0.8 per nm²: Cl from atom 78, with 1 bond to Si", "r²SCAN": 4.14, "r²SCAN+rVV10": 4.23, "PBEsol": 4.41, "RPBE": 3.92, "HSE06": 4.16}, {"member": "2 in the cell, or 1.7 per nm²: Cl from atom 74, with 1 bond to Si", "r²SCAN": 4.14, "r²SCAN+rVV10": 4.24, "PBEsol": 4.4, "RPBE": 3.9, "HSE06": 4.15}, {"member": "4 in the cell, or 3.4 per nm²: Cl from atom 73, with 1 bond to Si", "r²SCAN": 4.12, "r²SCAN+rVV10": 4.22, "PBEsol": 4.38, "RPBE": 3.87, "HSE06": 4.12}, {"member": "6 in the cell, or 5.1 per nm²: Cl from atom 72, with 1 bond to Si", "r²SCAN": 4.09, "r²SCAN+rVV10": 4.21, "PBEsol": 4.36, "RPBE": 3.82, "HSE06": 4.09}, {"member": "8 in the cell, or 6.8 per nm²: Cl from atom 72, with 1 bond to Si", "r²SCAN": 4.07, "r²SCAN+rVV10": 4.19, "PBEsol": 4.33, "RPBE": 3.78, "HSE06": 4.06}], "agreement": {"margin": 0.1, "all methods": {"on_each_member's_sign": {"agree": 5, "disagree": 0}, "on_each_pair's_order": {"agree": 0, "disagree": 0, "too_close_to_tell": 10}}, "r²SCAN+rVV10 against r²SCAN": {"on_each_member's_sign": {"agree": 5, "disagree": 0}, "on_each_pair's_order": {"agree": 0, "disagree": 0, "too_close_to_tell": 10}, "mean_difference": 0.106, "mean_absolute_difference_as_percent_of_the_mean_size": 2.6, "mean_absolute_difference_in_changes_between_members_as_percent_of_their_mean_size": null}, "PBEsol against r²SCAN": {"on_each_member's_sign": {"agree": 5, "disagree": 0}, "on_each_pair's_order": {"agree": 0, "disagree": 0, "too_close_to_tell": 10}, "mean_difference": 0.264, "mean_absolute_difference_as_percent_of_the_mean_size": 6.4, "mean_absolute_difference_in_changes_between_members_as_percent_of_their_mean_size": null}, "RPBE against r²SCAN": {"on_each_member's_sign": {"agree": 5, "disagree": 0}, "on_each_pair's_order": {"agree": 0, "disagree": 0, "too_close_to_tell": 10}, "mean_difference": -0.254, "mean_absolute_difference_as_percent_of_the_mean_size": 6.2, "mean_absolute_difference_in_changes_between_members_as_percent_of_their_mean_size": null}, "HSE06 against r²SCAN": {"on_each_member's_sign": {"agree": 5, "disagree": 0}, "on_each_pair's_order": {"agree": 0, "disagree": 0, "too_close_to_tell": 10}, "mean_difference": 0.004, "mean_absolute_difference_as_percent_of_the_mean_size": 0.2, "mean_absolute_difference_in_changes_between_members_as_percent_of_their_mean_size": null}}}]}